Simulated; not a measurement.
{"series": "XPS shifts: oxygen vacancies in amorphous In–Ga–Zn oxides with In:Zn = 2:1", "what_changes": "Ga's share of the cations, and the rate of cooling where the members' names differ in it", "about": "These values are gathered from the members' own records, and the series may have further members that aren't given here. A pair of members is compared in the methods that have both. The methods disagree on it if two put it in opposite orders, each by more than any stated margin, and it's otherwise too close to tell if one is within that margin. Signs are counted likewise. A percentage is null where the mean size is within the margin. Agreement between methods doesn't show that they're right.", "quantities": [{"quantity": "the mean over a film of the In 3d shift of a metal with a share of the trapped electrons at charge 0, with the hole, in eV", "methods_and_checks": ["Plane-wave PAW DFT in VASP 6.6.1, with the potentials In_d, Ga_d_GW, Zn, O and H, at 450 eV, in a periodic amorphous cell of about 72 metal atoms, made self-consistent at the one k-point (¼, ¼, ¼). Each run begins with a rough one in PBEsol, which in a charged cell gives a BRMIX warning, as it starts from neutral atoms. Every run is a single point at a structure that r²SCAN relaxed in our DFT code, in a cell that a learned potential had quenched. A defect's structure is a minimum from a search about one site. It needn't be the lowest there, nor its charge the stable one. The cell has one defect for about 100 O, and a uniform background cancels any charge. Its O are matched to the perfect film's by the least movement, which also names any vacant site, and a distance from the defect is from the nearest of that site and its H. r²SCAN and LAK are meta-GGAs, and HSE06 is a screened hybrid. A shift is a core electron's binding energy, as XPS sees it, less its element's mean in the perfect cell. An initial-state shift has no hole, and is that of the depth of r²SCAN's 1s level, for the metals too. A shift with the hole comes from the cost in total energy of taking an electron from one atom's O 1s, In 3d, Ga 2p or Zn 2p shell and out of the cell, while the valence electrons relax, without spin, and the atoms and the other core electrons are held. That cost less the 1s level's depth is set against its mean over eight O, or two atoms of that metal, drawn at random from the perfect cell, and the difference is added to the initial-state shift. A defect's cell is aligned with the perfect one on the levels of the half of the atoms that lie furthest from the defect. The atoms described are any hydroxyl's O, the nearest metal to any H on metal and, where electrons are trapped, the nearby metal or pair of metals whose spheres gain most s electrons in r²SCAN. Beside an H, those must also match the metals that hold the electrons in our DFT code. If that leaves no O or no metal, the most changed one is added, which is that within 4 Å whose 1s level the defect moves most, up or down. In, Ga and Zn count as bonded to O within 2.65, 2.35 and 2.5 Å, and to H within 2.45, 2.2 and 2.25, and H to O within 1.3. An initial-state shift can have the wrong sign beside a defect: in our first 450 or so defects, r²SCAN's hole added 0.4 to 1.0 eV at a hydroxyl, and took 0.3 to 1.0 eV from a metal with trapped electrons, 0.2 ± 0.1 from a hydride's metal and 0.1 ± 0.2 from an O beside a vacancy. Beside a charged defect that was alone, with no free carriers, the shifts would be roughly 0.2 eV higher for each positive charge and lower for each negative one, which can be 100% of them, and that isn't added. The few drawn atoms leave the zero of the shifts with a hole unsure by about 0.04 eV, or 8% of a shift of 0.5 eV. In five defects' cells, a cutoff of 600 eV or four k-points moved r²SCAN's shifts by at most 0.01 eV, or 2% of their mean size. Between gases, such shifts were within about 5% of those of PySCF with all electrons, though each metal had only two or three gases. No larger cell was tried, and no second code has repeated a film. Against hydroxyls' measured O 1s shifts in eight crystalline hydroxides and oxyhydroxides, r²SCAN's were 14% (0.16 eV) off on average, mostly too small, which passes our bar of 25%. LAK's and HSE06's were 12% off. In amorphous InGaZnO₄, ZnGa₂O₄ and ZnAl₂O₄, seven separations of O 1s from a metal's line, less the same in that metal's own oxide, were 92% (0.23 eV) off in r²SCAN, which misses that bar, though the sources themselves scatter by 0.1 to 0.3 eV. The shifts of metal–metal bonds in GaSe and InSe had the right sign and were 33% too small, but are too few for a test. No shift at a vacancy or a hydride was checked. Sites with no such form, which can be most of them, give no value. Two sites that lead to one form count once, and a quantity is over those that have it in all its methods. The methods share their atoms, so they can agree on a difference that is only the sample's scatter."], "members": [{"member": "In:Ga:Zn = 2:0:1, cooled at 30 K/ps", "note": "Over 33 values, with a standard error of about 0.05. In 13, the form is shallow in r²SCAN, and may ionise in a larger cell. In 9, the form leaves a lasting rearrangement of the film. In 4, the form relaxes to another structure in HSE06.", "r²SCAN": -0.32, "LAK": -0.35, "HSE06": -0.37}, {"member": "In:Ga:Zn = 2:1:1, cooled at 10 K/ps", "note": "Over 35 values, with a standard error of about 0.04. In 7, the form leaves a lasting rearrangement of the film. In 3, the form is shallow in r²SCAN, and may ionise in a larger cell. In 1, the form lies over another that a wider search found at its site.", "r²SCAN": -0.28, "LAK": -0.3}, {"member": "In:Ga:Zn = 2:3:1, cooled at 10 K/ps", "note": "Over 26 values, with a standard error of about 0.06. In 1, the form is shallow in r²SCAN, and may ionise in a larger cell. In 2, the form leaves a lasting rearrangement of the film.", "r²SCAN": -0.39, "LAK": -0.4, "HSE06": -0.44}]}, {"quantity": "the mean over a film of the In 3d shift of the most changed metal within 4 Å at charge +2, with the hole, in eV", "methods_and_checks": ["Plane-wave PAW DFT in VASP 6.6.1, with the potentials In_d, Ga_d_GW, Zn, O and H, at 450 eV, in a periodic amorphous cell of about 72 metal atoms, made self-consistent at the one k-point (¼, ¼, ¼). Each run begins with a rough one in PBEsol, which in a charged cell gives a BRMIX warning, as it starts from neutral atoms. Every run is a single point at a structure that r²SCAN relaxed in our DFT code, in a cell that a learned potential had quenched. A defect's structure is a minimum from a search about one site. It needn't be the lowest there, nor its charge the stable one. The cell has one defect for about 100 O, and a uniform background cancels any charge. Its O are matched to the perfect film's by the least movement, which also names any vacant site, and a distance from the defect is from the nearest of that site and its H. r²SCAN and LAK are meta-GGAs, and HSE06 is a screened hybrid. A shift is a core electron's binding energy, as XPS sees it, less its element's mean in the perfect cell. An initial-state shift has no hole, and is that of the depth of r²SCAN's 1s level, for the metals too. A shift with the hole comes from the cost in total energy of taking an electron from one atom's O 1s, In 3d, Ga 2p or Zn 2p shell and out of the cell, while the valence electrons relax, without spin, and the atoms and the other core electrons are held. That cost less the 1s level's depth is set against its mean over eight O, or two atoms of that metal, drawn at random from the perfect cell, and the difference is added to the initial-state shift. A defect's cell is aligned with the perfect one on the levels of the half of the atoms that lie furthest from the defect. The atoms described are any hydroxyl's O, the nearest metal to any H on metal and, where electrons are trapped, the nearby metal or pair of metals whose spheres gain most s electrons in r²SCAN. Beside an H, those must also match the metals that hold the electrons in our DFT code. If that leaves no O or no metal, the most changed one is added, which is that within 4 Å whose 1s level the defect moves most, up or down. In, Ga and Zn count as bonded to O within 2.65, 2.35 and 2.5 Å, and to H within 2.45, 2.2 and 2.25, and H to O within 1.3. An initial-state shift can have the wrong sign beside a defect: in our first 450 or so defects, r²SCAN's hole added 0.4 to 1.0 eV at a hydroxyl, and took 0.3 to 1.0 eV from a metal with trapped electrons, 0.2 ± 0.1 from a hydride's metal and 0.1 ± 0.2 from an O beside a vacancy. Beside a charged defect that was alone, with no free carriers, the shifts would be roughly 0.2 eV higher for each positive charge and lower for each negative one, which can be 100% of them, and that isn't added. The few drawn atoms leave the zero of the shifts with a hole unsure by about 0.04 eV, or 8% of a shift of 0.5 eV. In five defects' cells, a cutoff of 600 eV or four k-points moved r²SCAN's shifts by at most 0.01 eV, or 2% of their mean size. Between gases, such shifts were within about 5% of those of PySCF with all electrons, though each metal had only two or three gases. No larger cell was tried, and no second code has repeated a film. Against hydroxyls' measured O 1s shifts in eight crystalline hydroxides and oxyhydroxides, r²SCAN's were 14% (0.16 eV) off on average, mostly too small, which passes our bar of 25%. LAK's and HSE06's were 12% off. In amorphous InGaZnO₄, ZnGa₂O₄ and ZnAl₂O₄, seven separations of O 1s from a metal's line, less the same in that metal's own oxide, were 92% (0.23 eV) off in r²SCAN, which misses that bar, though the sources themselves scatter by 0.1 to 0.3 eV. The shifts of metal–metal bonds in GaSe and InSe had the right sign and were 33% too small, but are too few for a test. No shift at a vacancy or a hydride was checked. Sites with no such form, which can be most of them, give no value. Two sites that lead to one form count once, and a quantity is over those that have it in all its methods. The methods share their atoms, so they can agree on a difference that is only the sample's scatter."], "members": [{"member": "In:Ga:Zn = 2:0:1, cooled at 30 K/ps", "note": "Over 24 values, with a standard error of about 0.05. In 5, the form lies over another that a wider search found at its site. In 9, the form leaves a lasting rearrangement of the film. In 1, the form relaxes to another structure in HSE06.", "r²SCAN": 0.23, "LAK": 0.23, "HSE06": 0.28}, {"member": "In:Ga:Zn = 2:1:1, cooled at 10 K/ps", "note": "Over 17 values, with a standard error of about 0.09. In 6, the form leaves a lasting rearrangement of the film. In 1, the form lies over another that a wider search found at its site.", "r²SCAN": 0.4, "LAK": 0.41, "HSE06": 0.45}, {"member": "In:Ga:Zn = 2:3:1, cooled at 10 K/ps", "note": "Over 14 values, with a standard error of about 0.10. In 5, the form leaves a lasting rearrangement of the film. In 4, the form lies over another that a wider search found at its site.", "r²SCAN": 0.5, "LAK": 0.51, "HSE06": 0.56}], "agreement": {"margin": 0.14, "all methods": {"on_each_member's_sign": {"agree": 3, "disagree": 0}, "on_each_pair's_order": {"agree": 2, "disagree": 0, "too_close_to_tell": 1}}, "LAK against r²SCAN": {"on_each_member's_sign": {"agree": 3, "disagree": 0}, "on_each_pair's_order": {"agree": 2, "disagree": 0, "too_close_to_tell": 1}, "mean_difference": 0.00667, "mean_absolute_difference_as_percent_of_the_mean_size": 1.8, "mean_absolute_difference_in_changes_between_members_as_percent_of_their_mean_size": 3.7}, "HSE06 against r²SCAN": {"on_each_member's_sign": {"agree": 3, "disagree": 0}, "on_each_pair's_order": {"agree": 2, "disagree": 0, "too_close_to_tell": 1}, "mean_difference": 0.0533, "mean_absolute_difference_as_percent_of_the_mean_size": 14.2, "mean_absolute_difference_in_changes_between_members_as_percent_of_their_mean_size": 3.7}}}, {"quantity": "the mean over a film of the O 1s shift of the most changed O within 4 Å at charge +2, with the hole, in eV", "methods_and_checks": ["Plane-wave PAW DFT in VASP 6.6.1, with the potentials In_d, Ga_d_GW, Zn, O and H, at 450 eV, in a periodic amorphous cell of about 72 metal atoms, made self-consistent at the one k-point (¼, ¼, ¼). Each run begins with a rough one in PBEsol, which in a charged cell gives a BRMIX warning, as it starts from neutral atoms. Every run is a single point at a structure that r²SCAN relaxed in our DFT code, in a cell that a learned potential had quenched. A defect's structure is a minimum from a search about one site. It needn't be the lowest there, nor its charge the stable one. The cell has one defect for about 100 O, and a uniform background cancels any charge. Its O are matched to the perfect film's by the least movement, which also names any vacant site, and a distance from the defect is from the nearest of that site and its H. r²SCAN and LAK are meta-GGAs, and HSE06 is a screened hybrid. A shift is a core electron's binding energy, as XPS sees it, less its element's mean in the perfect cell. An initial-state shift has no hole, and is that of the depth of r²SCAN's 1s level, for the metals too. A shift with the hole comes from the cost in total energy of taking an electron from one atom's O 1s, In 3d, Ga 2p or Zn 2p shell and out of the cell, while the valence electrons relax, without spin, and the atoms and the other core electrons are held. That cost less the 1s level's depth is set against its mean over eight O, or two atoms of that metal, drawn at random from the perfect cell, and the difference is added to the initial-state shift. A defect's cell is aligned with the perfect one on the levels of the half of the atoms that lie furthest from the defect. The atoms described are any hydroxyl's O, the nearest metal to any H on metal and, where electrons are trapped, the nearby metal or pair of metals whose spheres gain most s electrons in r²SCAN. Beside an H, those must also match the metals that hold the electrons in our DFT code. If that leaves no O or no metal, the most changed one is added, which is that within 4 Å whose 1s level the defect moves most, up or down. In, Ga and Zn count as bonded to O within 2.65, 2.35 and 2.5 Å, and to H within 2.45, 2.2 and 2.25, and H to O within 1.3. An initial-state shift can have the wrong sign beside a defect: in our first 450 or so defects, r²SCAN's hole added 0.4 to 1.0 eV at a hydroxyl, and took 0.3 to 1.0 eV from a metal with trapped electrons, 0.2 ± 0.1 from a hydride's metal and 0.1 ± 0.2 from an O beside a vacancy. Beside a charged defect that was alone, with no free carriers, the shifts would be roughly 0.2 eV higher for each positive charge and lower for each negative one, which can be 100% of them, and that isn't added. The few drawn atoms leave the zero of the shifts with a hole unsure by about 0.04 eV, or 8% of a shift of 0.5 eV. In five defects' cells, a cutoff of 600 eV or four k-points moved r²SCAN's shifts by at most 0.01 eV, or 2% of their mean size. Between gases, such shifts were within about 5% of those of PySCF with all electrons, though each metal had only two or three gases. No larger cell was tried, and no second code has repeated a film. Against hydroxyls' measured O 1s shifts in eight crystalline hydroxides and oxyhydroxides, r²SCAN's were 14% (0.16 eV) off on average, mostly too small, which passes our bar of 25%. LAK's and HSE06's were 12% off. In amorphous InGaZnO₄, ZnGa₂O₄ and ZnAl₂O₄, seven separations of O 1s from a metal's line, less the same in that metal's own oxide, were 92% (0.23 eV) off in r²SCAN, which misses that bar, though the sources themselves scatter by 0.1 to 0.3 eV. The shifts of metal–metal bonds in GaSe and InSe had the right sign and were 33% too small, but are too few for a test. No shift at a vacancy or a hydride was checked. Sites with no such form, which can be most of them, give no value. Two sites that lead to one form count once, and a quantity is over those that have it in all its methods. The methods share their atoms, so they can agree on a difference that is only the sample's scatter."], "members": [{"member": "In:Ga:Zn = 2:0:1, cooled at 30 K/ps", "note": "Over 35 values, with a standard error of about 0.07. In 11, the form lies over another that a wider search found at its site. In 13, the form leaves a lasting rearrangement of the film. In 1, the form relaxes to another structure in HSE06.", "r²SCAN": 0.23, "LAK": 0.25, "HSE06": 0.25}, {"member": "In:Ga:Zn = 2:1:1, cooled at 10 K/ps", "note": "Over 34 values, with a standard error of about 0.07. In 4, the form lies over another that a wider search found at its site. In 1, the form relaxes to another structure in HSE06. In 16, the form leaves a lasting rearrangement of the film.", "r²SCAN": 0.39, "LAK": 0.4, "HSE06": 0.41}, {"member": "In:Ga:Zn = 2:3:1, cooled at 10 K/ps", "note": "Over 36 values, with a standard error of about 0.08. In 15, the form leaves a lasting rearrangement of the film. In 6, the form lies over another that a wider search found at its site.", "r²SCAN": 0.4, "LAK": 0.41, "HSE06": 0.42}], "agreement": {"margin": 0.12, "all methods": {"on_each_member's_sign": {"agree": 3, "disagree": 0}, "on_each_pair's_order": {"agree": 2, "disagree": 0, "too_close_to_tell": 1}}, "LAK against r²SCAN": {"on_each_member's_sign": {"agree": 3, "disagree": 0}, "on_each_pair's_order": {"agree": 2, "disagree": 0, "too_close_to_tell": 1}, "mean_difference": 0.0133, "mean_absolute_difference_as_percent_of_the_mean_size": 3.9, "mean_absolute_difference_in_changes_between_members_as_percent_of_their_mean_size": null}, "HSE06 against r²SCAN": {"on_each_member's_sign": {"agree": 3, "disagree": 0}, "on_each_pair's_order": {"agree": 2, "disagree": 0, "too_close_to_tell": 1}, "mean_difference": 0.02, "mean_absolute_difference_as_percent_of_the_mean_size": 5.9, "mean_absolute_difference_in_changes_between_members_as_percent_of_their_mean_size": null}}}, {"quantity": "the mean over a film of the O 1s shift of the most changed O within 4 Å at charge 0, with the hole, in eV", "methods_and_checks": ["Plane-wave PAW DFT in VASP 6.6.1, with the potentials In_d, Ga_d_GW, Zn, O and H, at 450 eV, in a periodic amorphous cell of about 72 metal atoms, made self-consistent at the one k-point (¼, ¼, ¼). Each run begins with a rough one in PBEsol, which in a charged cell gives a BRMIX warning, as it starts from neutral atoms. Every run is a single point at a structure that r²SCAN relaxed in our DFT code, in a cell that a learned potential had quenched. A defect's structure is a minimum from a search about one site. It needn't be the lowest there, nor its charge the stable one. The cell has one defect for about 100 O, and a uniform background cancels any charge. Its O are matched to the perfect film's by the least movement, which also names any vacant site, and a distance from the defect is from the nearest of that site and its H. r²SCAN and LAK are meta-GGAs, and HSE06 is a screened hybrid. A shift is a core electron's binding energy, as XPS sees it, less its element's mean in the perfect cell. An initial-state shift has no hole, and is that of the depth of r²SCAN's 1s level, for the metals too. A shift with the hole comes from the cost in total energy of taking an electron from one atom's O 1s, In 3d, Ga 2p or Zn 2p shell and out of the cell, while the valence electrons relax, without spin, and the atoms and the other core electrons are held. That cost less the 1s level's depth is set against its mean over eight O, or two atoms of that metal, drawn at random from the perfect cell, and the difference is added to the initial-state shift. A defect's cell is aligned with the perfect one on the levels of the half of the atoms that lie furthest from the defect. The atoms described are any hydroxyl's O, the nearest metal to any H on metal and, where electrons are trapped, the nearby metal or pair of metals whose spheres gain most s electrons in r²SCAN. Beside an H, those must also match the metals that hold the electrons in our DFT code. If that leaves no O or no metal, the most changed one is added, which is that within 4 Å whose 1s level the defect moves most, up or down. In, Ga and Zn count as bonded to O within 2.65, 2.35 and 2.5 Å, and to H within 2.45, 2.2 and 2.25, and H to O within 1.3. An initial-state shift can have the wrong sign beside a defect: in our first 450 or so defects, r²SCAN's hole added 0.4 to 1.0 eV at a hydroxyl, and took 0.3 to 1.0 eV from a metal with trapped electrons, 0.2 ± 0.1 from a hydride's metal and 0.1 ± 0.2 from an O beside a vacancy. Beside a charged defect that was alone, with no free carriers, the shifts would be roughly 0.2 eV higher for each positive charge and lower for each negative one, which can be 100% of them, and that isn't added. The few drawn atoms leave the zero of the shifts with a hole unsure by about 0.04 eV, or 8% of a shift of 0.5 eV. In five defects' cells, a cutoff of 600 eV or four k-points moved r²SCAN's shifts by at most 0.01 eV, or 2% of their mean size. Between gases, such shifts were within about 5% of those of PySCF with all electrons, though each metal had only two or three gases. No larger cell was tried, and no second code has repeated a film. Against hydroxyls' measured O 1s shifts in eight crystalline hydroxides and oxyhydroxides, r²SCAN's were 14% (0.16 eV) off on average, mostly too small, which passes our bar of 25%. LAK's and HSE06's were 12% off. In amorphous InGaZnO₄, ZnGa₂O₄ and ZnAl₂O₄, seven separations of O 1s from a metal's line, less the same in that metal's own oxide, were 92% (0.23 eV) off in r²SCAN, which misses that bar, though the sources themselves scatter by 0.1 to 0.3 eV. The shifts of metal–metal bonds in GaSe and InSe had the right sign and were 33% too small, but are too few for a test. No shift at a vacancy or a hydride was checked. Sites with no such form, which can be most of them, give no value. Two sites that lead to one form count once, and a quantity is over those that have it in all its methods. The methods share their atoms, so they can agree on a difference that is only the sample's scatter."], "members": [{"member": "In:Ga:Zn = 2:0:1, cooled at 30 K/ps", "note": "Over 23 values, with a standard error of about 0.06. In 9, the form is shallow in r²SCAN, and may ionise in a larger cell. In 7, the form leaves a lasting rearrangement of the film. In 2, the form relaxes to another structure in HSE06.", "r²SCAN": -0.1, "LAK": -0.11, "HSE06": -0.12}, {"member": "In:Ga:Zn = 2:1:1, cooled at 10 K/ps", "note": "Over 33 values, with a standard error of about 0.06. In 4, the form leaves a lasting rearrangement of the film. In 3, the form is shallow in r²SCAN, and may ionise in a larger cell. In 1, the form lies over another that a wider search found at its site.", "r²SCAN": -0.04, "LAK": -0.06, "HSE06": -0.06}, {"member": "In:Ga:Zn = 2:3:1, cooled at 10 K/ps", "note": "Over 32 values, with a standard error of about 0.10. In 1, the form is shallow in r²SCAN, and may ionise in a larger cell. In 3, the form leaves a lasting rearrangement of the film.", "r²SCAN": -0.15, "LAK": -0.16, "HSE06": -0.16}], "agreement": {"margin": 0.14, "all methods": {"on_each_member's_sign": {"agree": 1, "disagree": 0, "too_close_to_tell": 2}, "on_each_pair's_order": {"agree": 0, "disagree": 0, "too_close_to_tell": 3}}, "LAK against r²SCAN": {"on_each_member's_sign": {"agree": 1, "disagree": 0, "too_close_to_tell": 2}, "on_each_pair's_order": {"agree": 0, "disagree": 0, "too_close_to_tell": 3}, "mean_difference": -0.0133, "mean_absolute_difference_as_percent_of_the_mean_size": null, "mean_absolute_difference_in_changes_between_members_as_percent_of_their_mean_size": null}, "HSE06 against r²SCAN": {"on_each_member's_sign": {"agree": 1, "disagree": 0, "too_close_to_tell": 2}, "on_each_pair's_order": {"agree": 0, "disagree": 0, "too_close_to_tell": 3}, "mean_difference": -0.0167, "mean_absolute_difference_as_percent_of_the_mean_size": null, "mean_absolute_difference_in_changes_between_members_as_percent_of_their_mean_size": null}}}, {"quantity": "the mean over a film of the Zn 2p shift of the most changed metal within 4 Å at charge +2, with the hole, in eV", "methods_and_checks": ["Plane-wave PAW DFT in VASP 6.6.1, with the potentials In_d, Ga_d_GW, Zn, O and H, at 450 eV, in a periodic amorphous cell of about 72 metal atoms, made self-consistent at the one k-point (¼, ¼, ¼). Each run begins with a rough one in PBEsol, which in a charged cell gives a BRMIX warning, as it starts from neutral atoms. Every run is a single point at a structure that r²SCAN relaxed in our DFT code, in a cell that a learned potential had quenched. A defect's structure is a minimum from a search about one site. It needn't be the lowest there, nor its charge the stable one. The cell has one defect for about 100 O, and a uniform background cancels any charge. Its O are matched to the perfect film's by the least movement, which also names any vacant site, and a distance from the defect is from the nearest of that site and its H. r²SCAN and LAK are meta-GGAs, and HSE06 is a screened hybrid. A shift is a core electron's binding energy, as XPS sees it, less its element's mean in the perfect cell. An initial-state shift has no hole, and is that of the depth of r²SCAN's 1s level, for the metals too. A shift with the hole comes from the cost in total energy of taking an electron from one atom's O 1s, In 3d, Ga 2p or Zn 2p shell and out of the cell, while the valence electrons relax, without spin, and the atoms and the other core electrons are held. That cost less the 1s level's depth is set against its mean over eight O, or two atoms of that metal, drawn at random from the perfect cell, and the difference is added to the initial-state shift. A defect's cell is aligned with the perfect one on the levels of the half of the atoms that lie furthest from the defect. The atoms described are any hydroxyl's O, the nearest metal to any H on metal and, where electrons are trapped, the nearby metal or pair of metals whose spheres gain most s electrons in r²SCAN. Beside an H, those must also match the metals that hold the electrons in our DFT code. If that leaves no O or no metal, the most changed one is added, which is that within 4 Å whose 1s level the defect moves most, up or down. In, Ga and Zn count as bonded to O within 2.65, 2.35 and 2.5 Å, and to H within 2.45, 2.2 and 2.25, and H to O within 1.3. An initial-state shift can have the wrong sign beside a defect: in our first 450 or so defects, r²SCAN's hole added 0.4 to 1.0 eV at a hydroxyl, and took 0.3 to 1.0 eV from a metal with trapped electrons, 0.2 ± 0.1 from a hydride's metal and 0.1 ± 0.2 from an O beside a vacancy. Beside a charged defect that was alone, with no free carriers, the shifts would be roughly 0.2 eV higher for each positive charge and lower for each negative one, which can be 100% of them, and that isn't added. The few drawn atoms leave the zero of the shifts with a hole unsure by about 0.04 eV, or 8% of a shift of 0.5 eV. In five defects' cells, a cutoff of 600 eV or four k-points moved r²SCAN's shifts by at most 0.01 eV, or 2% of their mean size. Between gases, such shifts were within about 5% of those of PySCF with all electrons, though each metal had only two or three gases. No larger cell was tried, and no second code has repeated a film. Against hydroxyls' measured O 1s shifts in eight crystalline hydroxides and oxyhydroxides, r²SCAN's were 14% (0.16 eV) off on average, mostly too small, which passes our bar of 25%. LAK's and HSE06's were 12% off. In amorphous InGaZnO₄, ZnGa₂O₄ and ZnAl₂O₄, seven separations of O 1s from a metal's line, less the same in that metal's own oxide, were 92% (0.23 eV) off in r²SCAN, which misses that bar, though the sources themselves scatter by 0.1 to 0.3 eV. The shifts of metal–metal bonds in GaSe and InSe had the right sign and were 33% too small, but are too few for a test. No shift at a vacancy or a hydride was checked. Sites with no such form, which can be most of them, give no value. Two sites that lead to one form count once, and a quantity is over those that have it in all its methods. The methods share their atoms, so they can agree on a difference that is only the sample's scatter."], "members": [{"member": "In:Ga:Zn = 2:0:1, cooled at 30 K/ps", "note": "Over 11 values, with a standard error of about 0.11. In 4, the form leaves a lasting rearrangement of the film. In 6, the form lies over another that a wider search found at its site."}, {"member": "In:Ga:Zn = 2:1:1, cooled at 10 K/ps", "note": "Over 12 values, with a standard error of about 0.08. In 1, the form lies over another that a wider search found at its site. In 1, the form relaxes to another structure in HSE06. In 7, the form leaves a lasting rearrangement of the film.", "r²SCAN": 0.34, "LAK": 0.34, "HSE06": 0.36}, {"member": "In:Ga:Zn = 2:3:1, cooled at 10 K/ps", "note": "Over 4 values, with a standard error of about 0.21. In 2, the form leaves a lasting rearrangement of the film.", "r²SCAN": 0.41, "LAK": 0.41, "HSE06": 0.44}]}, {"quantity": "the mean over a film of the change from the perfect film in the mean initial-state shift of the O within 4 Å of the defect at charge +2, in eV", "methods_and_checks": ["Plane-wave PAW DFT in VASP 6.6.1, with the potentials In_d, Ga_d_GW, Zn, O and H, at 450 eV, in a periodic amorphous cell of about 72 metal atoms, made self-consistent at the one k-point (¼, ¼, ¼). Each run begins with a rough one in PBEsol, which in a charged cell gives a BRMIX warning, as it starts from neutral atoms. Every run is a single point at a structure that r²SCAN relaxed in our DFT code, in a cell that a learned potential had quenched. A defect's structure is a minimum from a search about one site. It needn't be the lowest there, nor its charge the stable one. The cell has one defect for about 100 O, and a uniform background cancels any charge. Its O are matched to the perfect film's by the least movement, which also names any vacant site, and a distance from the defect is from the nearest of that site and its H. r²SCAN and LAK are meta-GGAs, and HSE06 is a screened hybrid. A shift is a core electron's binding energy, as XPS sees it, less its element's mean in the perfect cell. An initial-state shift has no hole, and is that of the depth of r²SCAN's 1s level, for the metals too. A shift with the hole comes from the cost in total energy of taking an electron from one atom's O 1s, In 3d, Ga 2p or Zn 2p shell and out of the cell, while the valence electrons relax, without spin, and the atoms and the other core electrons are held. That cost less the 1s level's depth is set against its mean over eight O, or two atoms of that metal, drawn at random from the perfect cell, and the difference is added to the initial-state shift. A defect's cell is aligned with the perfect one on the levels of the half of the atoms that lie furthest from the defect. The atoms described are any hydroxyl's O, the nearest metal to any H on metal and, where electrons are trapped, the nearby metal or pair of metals whose spheres gain most s electrons in r²SCAN. Beside an H, those must also match the metals that hold the electrons in our DFT code. If that leaves no O or no metal, the most changed one is added, which is that within 4 Å whose 1s level the defect moves most, up or down. In, Ga and Zn count as bonded to O within 2.65, 2.35 and 2.5 Å, and to H within 2.45, 2.2 and 2.25, and H to O within 1.3. An initial-state shift can have the wrong sign beside a defect: in our first 450 or so defects, r²SCAN's hole added 0.4 to 1.0 eV at a hydroxyl, and took 0.3 to 1.0 eV from a metal with trapped electrons, 0.2 ± 0.1 from a hydride's metal and 0.1 ± 0.2 from an O beside a vacancy. Beside a charged defect that was alone, with no free carriers, the shifts would be roughly 0.2 eV higher for each positive charge and lower for each negative one, which can be 100% of them, and that isn't added. The few drawn atoms leave the zero of the shifts with a hole unsure by about 0.04 eV, or 8% of a shift of 0.5 eV. In five defects' cells, a cutoff of 600 eV or four k-points moved r²SCAN's shifts by at most 0.01 eV, or 2% of their mean size. Between gases, such shifts were within about 5% of those of PySCF with all electrons, though each metal had only two or three gases. No larger cell was tried, and no second code has repeated a film. Against hydroxyls' measured O 1s shifts in eight crystalline hydroxides and oxyhydroxides, r²SCAN's were 14% (0.16 eV) off on average, mostly too small, which passes our bar of 25%. LAK's and HSE06's were 12% off. In amorphous InGaZnO₄, ZnGa₂O₄ and ZnAl₂O₄, seven separations of O 1s from a metal's line, less the same in that metal's own oxide, were 92% (0.23 eV) off in r²SCAN, which misses that bar, though the sources themselves scatter by 0.1 to 0.3 eV. The shifts of metal–metal bonds in GaSe and InSe had the right sign and were 33% too small, but are too few for a test. No shift at a vacancy or a hydride was checked. Sites with no such form, which can be most of them, give no value. Two sites that lead to one form count once, and a quantity is over those that have it in all its methods. The methods share their atoms, so they can agree on a difference that is only the sample's scatter."], "members": [{"member": "In:Ga:Zn = 2:0:1, cooled at 30 K/ps", "note": "Over 35 values, with a standard error of about 0.02. In 11, the form lies over another that a wider search found at its site. In 13, the form leaves a lasting rearrangement of the film. In 1, the form relaxes to another structure in HSE06.", "r²SCAN": 0.16}, {"member": "In:Ga:Zn = 2:1:1, cooled at 10 K/ps", "note": "Over 34 values, with a standard error of about 0.02. In 4, the form lies over another that a wider search found at its site. In 1, the form relaxes to another structure in HSE06. In 16, the form leaves a lasting rearrangement of the film.", "r²SCAN": 0.17}, {"member": "In:Ga:Zn = 2:3:1, cooled at 10 K/ps", "note": "Over 36 values, with a standard error of about 0.02. In 15, the form leaves a lasting rearrangement of the film. In 6, the form lies over another that a wider search found at its site.", "r²SCAN": 0.18}]}, {"quantity": "the mean over a film of the change from the perfect film in the mean initial-state shift of the O within 4 Å of the defect at charge 0, in eV", "methods_and_checks": ["Plane-wave PAW DFT in VASP 6.6.1, with the potentials In_d, Ga_d_GW, Zn, O and H, at 450 eV, in a periodic amorphous cell of about 72 metal atoms, made self-consistent at the one k-point (¼, ¼, ¼). Each run begins with a rough one in PBEsol, which in a charged cell gives a BRMIX warning, as it starts from neutral atoms. Every run is a single point at a structure that r²SCAN relaxed in our DFT code, in a cell that a learned potential had quenched. A defect's structure is a minimum from a search about one site. It needn't be the lowest there, nor its charge the stable one. The cell has one defect for about 100 O, and a uniform background cancels any charge. Its O are matched to the perfect film's by the least movement, which also names any vacant site, and a distance from the defect is from the nearest of that site and its H. r²SCAN and LAK are meta-GGAs, and HSE06 is a screened hybrid. A shift is a core electron's binding energy, as XPS sees it, less its element's mean in the perfect cell. An initial-state shift has no hole, and is that of the depth of r²SCAN's 1s level, for the metals too. A shift with the hole comes from the cost in total energy of taking an electron from one atom's O 1s, In 3d, Ga 2p or Zn 2p shell and out of the cell, while the valence electrons relax, without spin, and the atoms and the other core electrons are held. That cost less the 1s level's depth is set against its mean over eight O, or two atoms of that metal, drawn at random from the perfect cell, and the difference is added to the initial-state shift. A defect's cell is aligned with the perfect one on the levels of the half of the atoms that lie furthest from the defect. The atoms described are any hydroxyl's O, the nearest metal to any H on metal and, where electrons are trapped, the nearby metal or pair of metals whose spheres gain most s electrons in r²SCAN. Beside an H, those must also match the metals that hold the electrons in our DFT code. If that leaves no O or no metal, the most changed one is added, which is that within 4 Å whose 1s level the defect moves most, up or down. In, Ga and Zn count as bonded to O within 2.65, 2.35 and 2.5 Å, and to H within 2.45, 2.2 and 2.25, and H to O within 1.3. An initial-state shift can have the wrong sign beside a defect: in our first 450 or so defects, r²SCAN's hole added 0.4 to 1.0 eV at a hydroxyl, and took 0.3 to 1.0 eV from a metal with trapped electrons, 0.2 ± 0.1 from a hydride's metal and 0.1 ± 0.2 from an O beside a vacancy. Beside a charged defect that was alone, with no free carriers, the shifts would be roughly 0.2 eV higher for each positive charge and lower for each negative one, which can be 100% of them, and that isn't added. The few drawn atoms leave the zero of the shifts with a hole unsure by about 0.04 eV, or 8% of a shift of 0.5 eV. In five defects' cells, a cutoff of 600 eV or four k-points moved r²SCAN's shifts by at most 0.01 eV, or 2% of their mean size. Between gases, such shifts were within about 5% of those of PySCF with all electrons, though each metal had only two or three gases. No larger cell was tried, and no second code has repeated a film. Against hydroxyls' measured O 1s shifts in eight crystalline hydroxides and oxyhydroxides, r²SCAN's were 14% (0.16 eV) off on average, mostly too small, which passes our bar of 25%. LAK's and HSE06's were 12% off. In amorphous InGaZnO₄, ZnGa₂O₄ and ZnAl₂O₄, seven separations of O 1s from a metal's line, less the same in that metal's own oxide, were 92% (0.23 eV) off in r²SCAN, which misses that bar, though the sources themselves scatter by 0.1 to 0.3 eV. The shifts of metal–metal bonds in GaSe and InSe had the right sign and were 33% too small, but are too few for a test. No shift at a vacancy or a hydride was checked. Sites with no such form, which can be most of them, give no value. Two sites that lead to one form count once, and a quantity is over those that have it in all its methods. The methods share their atoms, so they can agree on a difference that is only the sample's scatter."], "members": [{"member": "In:Ga:Zn = 2:0:1, cooled at 30 K/ps", "note": "Over 23 values, with a standard error of about 0.03. In 9, the form is shallow in r²SCAN, and may ionise in a larger cell. In 7, the form leaves a lasting rearrangement of the film. In 2, the form relaxes to another structure in HSE06.", "r²SCAN": 0.06}, {"member": "In:Ga:Zn = 2:1:1, cooled at 10 K/ps", "note": "Over 33 values, with a standard error of about 0.01. In 4, the form leaves a lasting rearrangement of the film. In 3, the form is shallow in r²SCAN, and may ionise in a larger cell. In 1, the form lies over another that a wider search found at its site.", "r²SCAN": 0.05}, {"member": "In:Ga:Zn = 2:3:1, cooled at 10 K/ps", "note": "Over 32 values, with a standard error of about 0.02. In 1, the form is shallow in r²SCAN, and may ionise in a larger cell. In 3, the form leaves a lasting rearrangement of the film.", "r²SCAN": 0.02}]}, {"quantity": "the mean over a film of the change from the perfect film in the number of the cell's O with an initial-state shift of over +0.8 eV at charge +2", "methods_and_checks": ["Plane-wave PAW DFT in VASP 6.6.1, with the potentials In_d, Ga_d_GW, Zn, O and H, at 450 eV, in a periodic amorphous cell of about 72 metal atoms, made self-consistent at the one k-point (¼, ¼, ¼). Each run begins with a rough one in PBEsol, which in a charged cell gives a BRMIX warning, as it starts from neutral atoms. Every run is a single point at a structure that r²SCAN relaxed in our DFT code, in a cell that a learned potential had quenched. A defect's structure is a minimum from a search about one site. It needn't be the lowest there, nor its charge the stable one. The cell has one defect for about 100 O, and a uniform background cancels any charge. Its O are matched to the perfect film's by the least movement, which also names any vacant site, and a distance from the defect is from the nearest of that site and its H. r²SCAN and LAK are meta-GGAs, and HSE06 is a screened hybrid. A shift is a core electron's binding energy, as XPS sees it, less its element's mean in the perfect cell. An initial-state shift has no hole, and is that of the depth of r²SCAN's 1s level, for the metals too. A shift with the hole comes from the cost in total energy of taking an electron from one atom's O 1s, In 3d, Ga 2p or Zn 2p shell and out of the cell, while the valence electrons relax, without spin, and the atoms and the other core electrons are held. That cost less the 1s level's depth is set against its mean over eight O, or two atoms of that metal, drawn at random from the perfect cell, and the difference is added to the initial-state shift. A defect's cell is aligned with the perfect one on the levels of the half of the atoms that lie furthest from the defect. The atoms described are any hydroxyl's O, the nearest metal to any H on metal and, where electrons are trapped, the nearby metal or pair of metals whose spheres gain most s electrons in r²SCAN. Beside an H, those must also match the metals that hold the electrons in our DFT code. If that leaves no O or no metal, the most changed one is added, which is that within 4 Å whose 1s level the defect moves most, up or down. In, Ga and Zn count as bonded to O within 2.65, 2.35 and 2.5 Å, and to H within 2.45, 2.2 and 2.25, and H to O within 1.3. An initial-state shift can have the wrong sign beside a defect: in our first 450 or so defects, r²SCAN's hole added 0.4 to 1.0 eV at a hydroxyl, and took 0.3 to 1.0 eV from a metal with trapped electrons, 0.2 ± 0.1 from a hydride's metal and 0.1 ± 0.2 from an O beside a vacancy. Beside a charged defect that was alone, with no free carriers, the shifts would be roughly 0.2 eV higher for each positive charge and lower for each negative one, which can be 100% of them, and that isn't added. The few drawn atoms leave the zero of the shifts with a hole unsure by about 0.04 eV, or 8% of a shift of 0.5 eV. In five defects' cells, a cutoff of 600 eV or four k-points moved r²SCAN's shifts by at most 0.01 eV, or 2% of their mean size. Between gases, such shifts were within about 5% of those of PySCF with all electrons, though each metal had only two or three gases. No larger cell was tried, and no second code has repeated a film. Against hydroxyls' measured O 1s shifts in eight crystalline hydroxides and oxyhydroxides, r²SCAN's were 14% (0.16 eV) off on average, mostly too small, which passes our bar of 25%. LAK's and HSE06's were 12% off. In amorphous InGaZnO₄, ZnGa₂O₄ and ZnAl₂O₄, seven separations of O 1s from a metal's line, less the same in that metal's own oxide, were 92% (0.23 eV) off in r²SCAN, which misses that bar, though the sources themselves scatter by 0.1 to 0.3 eV. The shifts of metal–metal bonds in GaSe and InSe had the right sign and were 33% too small, but are too few for a test. No shift at a vacancy or a hydride was checked. Sites with no such form, which can be most of them, give no value. Two sites that lead to one form count once, and a quantity is over those that have it in all its methods. The methods share their atoms, so they can agree on a difference that is only the sample's scatter."], "members": [{"member": "In:Ga:Zn = 2:0:1, cooled at 30 K/ps", "note": "Over 35 values, with a standard error of about 0.17. In 11, the form lies over another that a wider search found at its site. In 13, the form leaves a lasting rearrangement of the film. In 1, the form relaxes to another structure in HSE06.", "r²SCAN": 0.49}, {"member": "In:Ga:Zn = 2:1:1, cooled at 10 K/ps", "note": "Over 34 values, with a standard error of about 0.24. In 4, the form lies over another that a wider search found at its site. In 1, the form relaxes to another structure in HSE06. In 16, the form leaves a lasting rearrangement of the film.", "r²SCAN": 1.26}, {"member": "In:Ga:Zn = 2:3:1, cooled at 10 K/ps", "note": "Over 36 values, with a standard error of about 0.27. In 15, the form leaves a lasting rearrangement of the film. In 6, the form lies over another that a wider search found at its site.", "r²SCAN": 1.22}]}, {"quantity": "the mean over a film of the change from the perfect film in the number of the cell's O with an initial-state shift of over +0.8 eV at charge 0", "methods_and_checks": ["Plane-wave PAW DFT in VASP 6.6.1, with the potentials In_d, Ga_d_GW, Zn, O and H, at 450 eV, in a periodic amorphous cell of about 72 metal atoms, made self-consistent at the one k-point (¼, ¼, ¼). Each run begins with a rough one in PBEsol, which in a charged cell gives a BRMIX warning, as it starts from neutral atoms. Every run is a single point at a structure that r²SCAN relaxed in our DFT code, in a cell that a learned potential had quenched. A defect's structure is a minimum from a search about one site. It needn't be the lowest there, nor its charge the stable one. The cell has one defect for about 100 O, and a uniform background cancels any charge. Its O are matched to the perfect film's by the least movement, which also names any vacant site, and a distance from the defect is from the nearest of that site and its H. r²SCAN and LAK are meta-GGAs, and HSE06 is a screened hybrid. A shift is a core electron's binding energy, as XPS sees it, less its element's mean in the perfect cell. An initial-state shift has no hole, and is that of the depth of r²SCAN's 1s level, for the metals too. A shift with the hole comes from the cost in total energy of taking an electron from one atom's O 1s, In 3d, Ga 2p or Zn 2p shell and out of the cell, while the valence electrons relax, without spin, and the atoms and the other core electrons are held. That cost less the 1s level's depth is set against its mean over eight O, or two atoms of that metal, drawn at random from the perfect cell, and the difference is added to the initial-state shift. A defect's cell is aligned with the perfect one on the levels of the half of the atoms that lie furthest from the defect. The atoms described are any hydroxyl's O, the nearest metal to any H on metal and, where electrons are trapped, the nearby metal or pair of metals whose spheres gain most s electrons in r²SCAN. Beside an H, those must also match the metals that hold the electrons in our DFT code. If that leaves no O or no metal, the most changed one is added, which is that within 4 Å whose 1s level the defect moves most, up or down. In, Ga and Zn count as bonded to O within 2.65, 2.35 and 2.5 Å, and to H within 2.45, 2.2 and 2.25, and H to O within 1.3. An initial-state shift can have the wrong sign beside a defect: in our first 450 or so defects, r²SCAN's hole added 0.4 to 1.0 eV at a hydroxyl, and took 0.3 to 1.0 eV from a metal with trapped electrons, 0.2 ± 0.1 from a hydride's metal and 0.1 ± 0.2 from an O beside a vacancy. Beside a charged defect that was alone, with no free carriers, the shifts would be roughly 0.2 eV higher for each positive charge and lower for each negative one, which can be 100% of them, and that isn't added. The few drawn atoms leave the zero of the shifts with a hole unsure by about 0.04 eV, or 8% of a shift of 0.5 eV. In five defects' cells, a cutoff of 600 eV or four k-points moved r²SCAN's shifts by at most 0.01 eV, or 2% of their mean size. Between gases, such shifts were within about 5% of those of PySCF with all electrons, though each metal had only two or three gases. No larger cell was tried, and no second code has repeated a film. Against hydroxyls' measured O 1s shifts in eight crystalline hydroxides and oxyhydroxides, r²SCAN's were 14% (0.16 eV) off on average, mostly too small, which passes our bar of 25%. LAK's and HSE06's were 12% off. In amorphous InGaZnO₄, ZnGa₂O₄ and ZnAl₂O₄, seven separations of O 1s from a metal's line, less the same in that metal's own oxide, were 92% (0.23 eV) off in r²SCAN, which misses that bar, though the sources themselves scatter by 0.1 to 0.3 eV. The shifts of metal–metal bonds in GaSe and InSe had the right sign and were 33% too small, but are too few for a test. No shift at a vacancy or a hydride was checked. Sites with no such form, which can be most of them, give no value. Two sites that lead to one form count once, and a quantity is over those that have it in all its methods. The methods share their atoms, so they can agree on a difference that is only the sample's scatter."], "members": [{"member": "In:Ga:Zn = 2:0:1, cooled at 30 K/ps", "note": "Over 23 values, with a standard error of about 0.12. In 9, the form is shallow in r²SCAN, and may ionise in a larger cell. In 7, the form leaves a lasting rearrangement of the film. In 2, the form relaxes to another structure in HSE06.", "r²SCAN": 0.04}, {"member": "In:Ga:Zn = 2:1:1, cooled at 10 K/ps", "note": "Over 33 values, with a standard error of about 0.12. In 4, the form leaves a lasting rearrangement of the film. In 3, the form is shallow in r²SCAN, and may ionise in a larger cell. In 1, the form lies over another that a wider search found at its site.", "r²SCAN": 0.12}, {"member": "In:Ga:Zn = 2:3:1, cooled at 10 K/ps", "note": "Over 32 values, with a standard error of about 0.21. In 1, the form is shallow in r²SCAN, and may ionise in a larger cell. In 3, the form leaves a lasting rearrangement of the film.", "r²SCAN": -0.06}]}, {"quantity": "the mean over a film of the Ga 2p shift of a metal with a share of the trapped electrons at charge 0, with the hole, in eV", "methods_and_checks": ["Plane-wave PAW DFT in VASP 6.6.1, with the potentials In_d, Ga_d_GW, Zn, O and H, at 450 eV, in a periodic amorphous cell of about 72 metal atoms, made self-consistent at the one k-point (¼, ¼, ¼). Each run begins with a rough one in PBEsol, which in a charged cell gives a BRMIX warning, as it starts from neutral atoms. Every run is a single point at a structure that r²SCAN relaxed in our DFT code, in a cell that a learned potential had quenched. A defect's structure is a minimum from a search about one site. It needn't be the lowest there, nor its charge the stable one. The cell has one defect for about 100 O, and a uniform background cancels any charge. Its O are matched to the perfect film's by the least movement, which also names any vacant site, and a distance from the defect is from the nearest of that site and its H. r²SCAN and LAK are meta-GGAs, and HSE06 is a screened hybrid. A shift is a core electron's binding energy, as XPS sees it, less its element's mean in the perfect cell. An initial-state shift has no hole, and is that of the depth of r²SCAN's 1s level, for the metals too. A shift with the hole comes from the cost in total energy of taking an electron from one atom's O 1s, In 3d, Ga 2p or Zn 2p shell and out of the cell, while the valence electrons relax, without spin, and the atoms and the other core electrons are held. That cost less the 1s level's depth is set against its mean over eight O, or two atoms of that metal, drawn at random from the perfect cell, and the difference is added to the initial-state shift. A defect's cell is aligned with the perfect one on the levels of the half of the atoms that lie furthest from the defect. The atoms described are any hydroxyl's O, the nearest metal to any H on metal and, where electrons are trapped, the nearby metal or pair of metals whose spheres gain most s electrons in r²SCAN. Beside an H, those must also match the metals that hold the electrons in our DFT code. If that leaves no O or no metal, the most changed one is added, which is that within 4 Å whose 1s level the defect moves most, up or down. In, Ga and Zn count as bonded to O within 2.65, 2.35 and 2.5 Å, and to H within 2.45, 2.2 and 2.25, and H to O within 1.3. An initial-state shift can have the wrong sign beside a defect: in our first 450 or so defects, r²SCAN's hole added 0.4 to 1.0 eV at a hydroxyl, and took 0.3 to 1.0 eV from a metal with trapped electrons, 0.2 ± 0.1 from a hydride's metal and 0.1 ± 0.2 from an O beside a vacancy. Beside a charged defect that was alone, with no free carriers, the shifts would be roughly 0.2 eV higher for each positive charge and lower for each negative one, which can be 100% of them, and that isn't added. The few drawn atoms leave the zero of the shifts with a hole unsure by about 0.04 eV, or 8% of a shift of 0.5 eV. In five defects' cells, a cutoff of 600 eV or four k-points moved r²SCAN's shifts by at most 0.01 eV, or 2% of their mean size. Between gases, such shifts were within about 5% of those of PySCF with all electrons, though each metal had only two or three gases. No larger cell was tried, and no second code has repeated a film. Against hydroxyls' measured O 1s shifts in eight crystalline hydroxides and oxyhydroxides, r²SCAN's were 14% (0.16 eV) off on average, mostly too small, which passes our bar of 25%. LAK's and HSE06's were 12% off. In amorphous InGaZnO₄, ZnGa₂O₄ and ZnAl₂O₄, seven separations of O 1s from a metal's line, less the same in that metal's own oxide, were 92% (0.23 eV) off in r²SCAN, which misses that bar, though the sources themselves scatter by 0.1 to 0.3 eV. The shifts of metal–metal bonds in GaSe and InSe had the right sign and were 33% too small, but are too few for a test. No shift at a vacancy or a hydride was checked. Sites with no such form, which can be most of them, give no value. Two sites that lead to one form count once, and a quantity is over those that have it in all its methods. The methods share their atoms, so they can agree on a difference that is only the sample's scatter."], "members": [{"member": "In:Ga:Zn = 2:1:1, cooled at 10 K/ps", "note": "Over 21 values, with a standard error of about 0.05. In 1, the form is shallow in r²SCAN, and may ionise in a larger cell.", "r²SCAN": -0.28, "LAK": -0.3, "HSE06": -0.3}, {"member": "In:Ga:Zn = 2:3:1, cooled at 10 K/ps", "note": "Over 32 values, with a standard error of about 0.05. In 4, the form leaves a lasting rearrangement of the film.", "r²SCAN": -0.35, "LAK": -0.39, "HSE06": -0.38}], "agreement": {"margin": 0.08, "all methods": {"on_each_member's_sign": {"agree": 2, "disagree": 0}, "on_each_pair's_order": {"agree": 0, "disagree": 0, "too_close_to_tell": 1}}, "LAK against r²SCAN": {"on_each_member's_sign": {"agree": 2, "disagree": 0}, "on_each_pair's_order": {"agree": 0, "disagree": 0, "too_close_to_tell": 1}, "mean_difference": -0.03, "mean_absolute_difference_as_percent_of_the_mean_size": 9.5, "mean_absolute_difference_in_changes_between_members_as_percent_of_their_mean_size": null}, "HSE06 against r²SCAN": {"on_each_member's_sign": {"agree": 2, "disagree": 0}, "on_each_pair's_order": {"agree": 0, "disagree": 0, "too_close_to_tell": 1}, "mean_difference": -0.025, "mean_absolute_difference_as_percent_of_the_mean_size": 7.9, "mean_absolute_difference_in_changes_between_members_as_percent_of_their_mean_size": null}}}, {"quantity": "the mean over a film of the Ga 2p shift of the most changed metal within 4 Å at charge +2, with the hole, in eV", "methods_and_checks": ["Plane-wave PAW DFT in VASP 6.6.1, with the potentials In_d, Ga_d_GW, Zn, O and H, at 450 eV, in a periodic amorphous cell of about 72 metal atoms, made self-consistent at the one k-point (¼, ¼, ¼). Each run begins with a rough one in PBEsol, which in a charged cell gives a BRMIX warning, as it starts from neutral atoms. Every run is a single point at a structure that r²SCAN relaxed in our DFT code, in a cell that a learned potential had quenched. A defect's structure is a minimum from a search about one site. It needn't be the lowest there, nor its charge the stable one. The cell has one defect for about 100 O, and a uniform background cancels any charge. Its O are matched to the perfect film's by the least movement, which also names any vacant site, and a distance from the defect is from the nearest of that site and its H. r²SCAN and LAK are meta-GGAs, and HSE06 is a screened hybrid. A shift is a core electron's binding energy, as XPS sees it, less its element's mean in the perfect cell. An initial-state shift has no hole, and is that of the depth of r²SCAN's 1s level, for the metals too. A shift with the hole comes from the cost in total energy of taking an electron from one atom's O 1s, In 3d, Ga 2p or Zn 2p shell and out of the cell, while the valence electrons relax, without spin, and the atoms and the other core electrons are held. That cost less the 1s level's depth is set against its mean over eight O, or two atoms of that metal, drawn at random from the perfect cell, and the difference is added to the initial-state shift. A defect's cell is aligned with the perfect one on the levels of the half of the atoms that lie furthest from the defect. The atoms described are any hydroxyl's O, the nearest metal to any H on metal and, where electrons are trapped, the nearby metal or pair of metals whose spheres gain most s electrons in r²SCAN. Beside an H, those must also match the metals that hold the electrons in our DFT code. If that leaves no O or no metal, the most changed one is added, which is that within 4 Å whose 1s level the defect moves most, up or down. In, Ga and Zn count as bonded to O within 2.65, 2.35 and 2.5 Å, and to H within 2.45, 2.2 and 2.25, and H to O within 1.3. An initial-state shift can have the wrong sign beside a defect: in our first 450 or so defects, r²SCAN's hole added 0.4 to 1.0 eV at a hydroxyl, and took 0.3 to 1.0 eV from a metal with trapped electrons, 0.2 ± 0.1 from a hydride's metal and 0.1 ± 0.2 from an O beside a vacancy. Beside a charged defect that was alone, with no free carriers, the shifts would be roughly 0.2 eV higher for each positive charge and lower for each negative one, which can be 100% of them, and that isn't added. The few drawn atoms leave the zero of the shifts with a hole unsure by about 0.04 eV, or 8% of a shift of 0.5 eV. In five defects' cells, a cutoff of 600 eV or four k-points moved r²SCAN's shifts by at most 0.01 eV, or 2% of their mean size. Between gases, such shifts were within about 5% of those of PySCF with all electrons, though each metal had only two or three gases. No larger cell was tried, and no second code has repeated a film. Against hydroxyls' measured O 1s shifts in eight crystalline hydroxides and oxyhydroxides, r²SCAN's were 14% (0.16 eV) off on average, mostly too small, which passes our bar of 25%. LAK's and HSE06's were 12% off. In amorphous InGaZnO₄, ZnGa₂O₄ and ZnAl₂O₄, seven separations of O 1s from a metal's line, less the same in that metal's own oxide, were 92% (0.23 eV) off in r²SCAN, which misses that bar, though the sources themselves scatter by 0.1 to 0.3 eV. The shifts of metal–metal bonds in GaSe and InSe had the right sign and were 33% too small, but are too few for a test. No shift at a vacancy or a hydride was checked. Sites with no such form, which can be most of them, give no value. Two sites that lead to one form count once, and a quantity is over those that have it in all its methods. The methods share their atoms, so they can agree on a difference that is only the sample's scatter."], "members": [{"member": "In:Ga:Zn = 2:1:1, cooled at 10 K/ps", "note": "Over 5 values, with a standard error of about 0.20. In 3, the form leaves a lasting rearrangement of the film. In 2, the form lies over another that a wider search found at its site.", "r²SCAN": 0.39, "LAK": 0.39, "HSE06": 0.42}, {"member": "In:Ga:Zn = 2:3:1, cooled at 10 K/ps", "note": "Over 18 values, with a standard error of about 0.09. In 8, the form leaves a lasting rearrangement of the film. In 2, the form lies over another that a wider search found at its site.", "r²SCAN": 0.37, "LAK": 0.36, "HSE06": 0.4}], "agreement": {"margin": 0.29, "all methods": {"on_each_member's_sign": {"agree": 2, "disagree": 0}, "on_each_pair's_order": {"agree": 0, "disagree": 0, "too_close_to_tell": 1}}, "LAK against r²SCAN": {"on_each_member's_sign": {"agree": 2, "disagree": 0}, "on_each_pair's_order": {"agree": 0, "disagree": 0, "too_close_to_tell": 1}, "mean_difference": -0.005, "mean_absolute_difference_as_percent_of_the_mean_size": 1.3, "mean_absolute_difference_in_changes_between_members_as_percent_of_their_mean_size": null}, "HSE06 against r²SCAN": {"on_each_member's_sign": {"agree": 2, "disagree": 0}, "on_each_pair's_order": {"agree": 0, "disagree": 0, "too_close_to_tell": 1}, "mean_difference": 0.03, "mean_absolute_difference_as_percent_of_the_mean_size": 7.9, "mean_absolute_difference_in_changes_between_members_as_percent_of_their_mean_size": null}}}]}